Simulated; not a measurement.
{"formula": "Mg17Al12", "space_group": "I-43m", "property": "dilute substitutional solute", "of": {"solute": "Cu"}, "method": {"name": "r²SCAN supercell, relaxed in a fixed cell and corrected for its strain", "program": "dft", "known_error": "In pure non-magnetic metals, plain r²SCAN missed 22 measured heats of solution by 0.13 eV on average and up to 0.5, 32 changes of volume by 0.6 Å³ and up to 3.8, with transition metals' the worst, and 18 bindings with a vacancy by 0.07 eV and up to 0.2, and all three heats at saturation were 0.3 to 0.7 eV too high; no compound was checked."}, "notes": ["One atom of Cu took the place of one of Al or Mg in a supercell of 58 atoms that repeats every 10.5 Å, and the atoms were relaxed in the fixed cell. Each of four unlike sites was calculated.", "An element's sites are numbered in the order in which the structure lists them."], "values": {"replaces": "Al", "heat_of_solution_from_its_element_eV": -0.25, "chemical_potential_of_the_replaced_atom_for_that_heat_from_its_element_eV": 0.0, "heat_of_solution_at_saturation_eV": 0.48, "change_of_volume_Å3_per_solute_atom": -8.6}, "structure": {"cell": {"a": 10.459}, "sites": [["Mg", "2a", 0, 0, 0], ["Mg", "8c", 0.1726, 0.1726, 0.1726], ["Mg", "24g", 0.1432, 0.1432, 0.4592], ["Al", "24g", 0.0907, 0.0907, 0.7237]], "relaxed_in": "r²SCAN", "starting_structure": "a calculated one from the Materials Project"}, "ground_state": {"method": "r²SCAN", "program": "dft", "energy_above_hull_meV_per_atom": 1, "magnetic_order": "none"}, "notes_on_the_results": {"notes": ["Its heat of solution on Al is −0.25 eV, counted from fcc Cu (space group Fm-3m), so dissolving it gives off heat. That is for the growth of the host that favours the solute most, with a chemical potential, counted from the element at 0 K, of 0.00 eV for Al, in equilibrium with solid MgAl₂ from the Materials Project and solid Mg₃Al₂ from OQMD. The heat would be −0.05 eV on Mg3, 0.34 eV on Mg2 and 0.72 eV on Mg1, in the growth that favours each. At saturation the heat on Al is 0.48 eV, with chemical potentials, counted from the elements at 0 K, of −0.73 eV for Cu and 0.00 eV for Al, in equilibrium with solid MgAl₂ from the Materials Project, solid Mg₃Al₂ from OQMD and solid MgCuAl₂ from the Materials Project. That heat depends on how stable solid Mg₃Al₂ really is, for which only a predicted structure was used. The higher the heat at saturation, the less dissolves.", "With the Cu on Al, relaxing moves the nearest atoms: 3 Al by 0.09 Å inwards on average; 8 Mg by 0.05 Å inwards on average. The Cu ends 0.08 Å off the site, and as nearest neighbours has 3 Al at 2.53 to 2.63 Å and 8 Mg at 2.84 to 3.18 Å. By the cell's stress and the host's bulk modulus, each atom of Cu would shrink the crystal by 8.6 Å³, or 44% of a mean atom's volume. The Cu has next to no moment.", "On Mg3 the Cu would change the volume by −10.1 Å³, ends 0.69 Å off the site, and has 3 Al at 2.58 Å and 4 Mg at 2.78 to 2.99 Å. On Mg2 it would change the volume by −9.1 Å³, ends 0.65 Å off the site, and has 4 Mg at 2.62 to 3.09 Å and 6 Al at 2.80 Å. On Mg1 it would change the volume by −1.5 Å³, ends 0.90 Å off the site, and has 3 Al at 2.53 Å and 3 Mg at 2.79 Å.", "No site between the atoms was calculated. Each cell was relaxed again after the Cu had been pushed 0.3 Å off its place, so that no symmetry could hold it. That lowered the cell's energy by 0.24 eV for the lone Cu on Mg1, and the results above are for that form. A lower form may still have been missed. Zero-point motion and the entropy of vibrations are left out."]}, "run_times": {"this_property": ["Choice of a supercell: 2 s on 16 vCPUs (AMD EPYC).", "r²SCAN single point, 13 runs: from 13 s (29 atoms, 256 k-points) to 2.5 min (58 atoms, 128 k-points) on 16 vCPUs (AMD EPYC), summing to 12 min.", "r²SCAN relaxation in a fixed cell, 13 runs (58 atoms, 3×3×3 k-mesh): from 13 s (3 steps) to 71 s (6 steps) on 16 vCPUs, summing to 10 min.", "Together these used 5.9 vCPU-hours.", "Its runs, timed or not, include those on the perfect crystal, but not any shared ones behind its elements' energies and its competing phases."]}}